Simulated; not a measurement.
{"formula": "YMn3Si2", "space_group": "C2/m", "property": "plasma frequency and Fermi velocity", "method": {"name": "r²SCAN", "program": "The DFT code and BoltzTraP2 26.3.1", "known_error": "In our tests on 28 metals, its plasma frequencies missed the measured ones by 13% in the median and were mostly too high, most of all in the magnets Fe and FeSn, at 1.7 and 2.6 times the measured."}, "notes": ["BoltzTraP2 interpolated the bands from 814 irreducible k-points. The sums over the Fermi surface are at 300 K, without spin–orbit coupling. The plasma frequency is Drude's, unscreened. All electrons are taken to have one mean free path λ, which isn't calculated. Correlations that make electrons heavier are left out.", "These are the figures of the magnetic order that is given, and can change much with that order.", "The remaining notes are on the crystal's structure and ground state.", "r²SCAN can give a metal moments that are too large, or that the real one lacks, and can choose the wrong order.", "r²SCAN's large moments on Mn made several metals' volumes over 5% too large in our tests."], "structure": {"cell": {"a": 14.846, "b": 3.933, "c": 7.442, "beta": 116.15}, "sites": [["Y", "4i", 0.1484, 0, 0.0647], ["Mn", "4i", 0.0439, 0, 0.3797], ["Mn", "4i", 0.3103, 0, 0.5396], ["Mn", "4i", 0.4109, 0, 0.3333], ["Si", "4i", 0.1942, 0, 0.6969], ["Si", "4i", 0.4777, 0, 0.8262]], "relaxed_in": "r²SCAN", "starting_structure": "a calculated one from the Alexandria database"}, "values": {"plasma_frequency_eV": 1.57, "rms_fermi_velocity_1e5_m_per_s": 1.45, "resistivity_times_mean_free_path_1e-16_ohm_m2": 31.8, "lowest_plasma_frequency_eV": 1.44, "highest_plasma_frequency_eV": 1.74, "resistivity_times_mean_free_path_along_best_axis_1e-16_ohm_m2": 27.0, "resistivity_times_mean_free_path_along_worst_axis_1e-16_ohm_m2": 39.3}, "ground_state": {"method": "r²SCAN", "program": "dft", "energy_above_hull_meV_per_atom": 44, "magnetic_order": "antiferromagnetic"}, "notes_on_the_results": {"notes": ["The plasma frequency is 1.74 eV along b, 1.52 at 16° from [10−1] and 1.44 at 24° from [101], with a root mean square of 1.57. On their own k-mesh, these sums have 0.73 states per eV and atom at the Fermi level.", "The resistivity times λ is 27.0 × 10⁻¹⁶ Ω m² along b, 31.4 at 20° from c and 39.3 at 20° from the normal to the bc plane, with a harmonic mean of 31.8."]}, "run_times": {"this_property": ["r²SCAN single point with band energies, 6 runs (12 atoms, 640 k-points, spin-polarised): from 62 s (bands at 407 k-points) to 98 s (bands at 320 k-points) on 16 vCPUs (AMD EPYC), summing to 7.4 min.", "BoltzTraP2, band interpolation and Boltzmann transport, 3 runs (12 atoms, 12 bands): from 3 s (112 irreducible k-points) to 6 s (814 irreducible k-points) on 4 vCPUs (AMD EPYC), summing to 13 s.", "Together these used 2.0 vCPU-hours."]}}